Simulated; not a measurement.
{"conductor": "Ru (hcp)", "grain_boundary": "asymmetric 22° boundary (10 -9 -1 7)/(5 -11 6 7)", "guest": "O", "series": ["One O atom in each repeat of the asymmetric 22° boundary (10 -9 -1 7)/(5 -11 6 7) of Ru (hcp)"], "method_of_the_energies": "Plane-wave PAW DFT in our DFT code, at 0 K, without vibrations or spin–orbit coupling. The periodic cell has 272 atoms, and two boundaries about 16 Å apart, which an inversion makes alike. r²SCAN relaxed its atoms (to 0.015 eV/Å, on a coarser mesh, and without the program's test for saddles) and its third vector. The energies are single points on a mesh of 18 k-points in the whole zone, in a single layer along the normal, with a Gaussian smearing of 0.15 eV extrapolated to none, and with the search for lower electronic states on. Those in PBEsol and RPBE are on r²SCAN's structures, scaled evenly to each method's own bulk volume. The plane waves fade out smoothly around 540 eV in r²SCAN, 510 eV in PBEsol and 510 eV in RPBE. The segregation energy is the cost of moving the guest to the boundary from the perfect crystal, so a negative one favours the boundary. In the perfect crystal the guest has the lowest of 3 forms that r²SCAN relaxed, in holes that a learned potential proposed or in an atom's place. That cell is fixed, and has 144 sites and 66 k-points. Any of the host's atoms that are gained or lost count at the bulk's energy. The clean boundary has the same cutoffs and k-points.", "method_of_the_resistance": "Landauer transmission at zero bias between two semi-infinite perfect crystals, from plane-wave PAW DFT in our DFT code, in r²SCAN, PBEsol and LAK (the meta-GGA of Lebeda, Aschebrock and Kümmel), all on one structure. The junction's potential comes from a slab of 400 atoms, with about 15 Å or more of each crystal, k-points that span 38 Å or more, a Gaussian smearing of 0.1 eV and no search for lower electronic states. Each crystal's potential comes from a bulk run of its own. The plane waves fade out smoothly around 540 eV in r²SCAN, 510 eV in PBEsol and 570 eV in LAK. The conductance per area, G, is averaged over the electrons' energies at 300 K, with the atoms at rest, and is summed over 50 inequivalent k-points in r²SCAN, on a fixed mesh of 12×8. With G₁ and G₂ the perfect crystals' ballistic conductances, the specific resistance is 1/G − (1/G₁ + 1/G₂)/2, a formula that takes the arriving electrons' directions to be randomised. 1 fΩ m² is 10⁻¹⁵ Ω m². The junction is one boundary of the periodic cell, cut midway to the next on each side, and not relaxed again. The program's second, refined self-consistent run was left out.", "structure_found_by": "The clean boundary is the lowest that r²SCAN relaxed after a search on learned potentials. The learned potential PET-MAD relaxed one O atom in each of 159 of the boundary's holes, which gave 136 unlike sites that lie within 4 Å of its plane and beside a disturbed atom. This series takes that potential's three lowest, and others spread evenly over its ranks. This one was number 55 from the lowest, and r²SCAN relaxed it, with no annealing. The guests repeat with the cell.", "tests": "For three lone O and C atoms at such boundaries in Ru and Cu, finer meshes at the boundary changed the segregation energy by at most 0.025 eV (2.5%). A finer sum over k-points, with 15 Å of each crystal in place of 11, changed the added resistance by at most 3% of itself. Thicker grains weren't tested with a guest. Without one, grains about 1.7 times as thick changed the resistance by 7% in MoSi2, by 4% in Cu and by under 2% in seven other conductors. On 15 ordered grain boundaries in 11 conductors, 25 Å of each crystal in the slab changed the resistance by at most 0.5%. As a second code, SIESTA with TBtrans repeated 21 of our smaller general boundaries and faults in PBEsol, on the same structures and by the same formula. Of those, 9 had guests, and all were drawn at random. Our DFT code's whole resistance differed from SIESTA's by a median 0.9%, and by at most 19%.", "lab_check": "We found no usable measurement of what a known amount of an impurity adds to a boundary's resistance. On elemental metals' clean boundaries this method missed its lab check, as in earlier studies, since real polycrystals resisted up to several times as much. These energies haven't been compared with measurements.", "geometry": {"chosen": "At random, from the boundaries with unlike planes on the two sides that fit a small periodic cell, are turned by over 15° and lie over 10° from a symmetric one. It stands for a general boundary, but isn't a draw from a real film's.", "lower grain": {"plane": "(10 -9 -1 7)", "along_x": "[-1 -4 5 -3]"}, "upper grain": {"plane": "(5 -11 6 7)", "along_x": "[-4 -1 5 -3]"}, "disorientation_deg": 22, "that_smallest_equivalent_rotation's_axis_from_the_boundary's_normal_deg": 68, "largest_strain_of_either_grain_in_the_plane_percent": 0.0, "r²SCAN_lattice_constants_A": [2.704, 2.704, 4.262]}, "guests_per_nm2": 0.84, "segregation_energy_eV": {"r²SCAN": -1.5, "PBEsol": -1.53, "RPBE": -1.41}, "resistance": {"r²SCAN": {"specific_resistance_fOhm_m2": 0.654, "conductance_per_fOhm_m2": 0.7792, "perfect_crystal's_ballistic_conductance_per_fOhm_m2": {"lower grain": 1.57, "upper grain": 1.61}, "percent_of_channels_reflected": {"lower grain": 50.4, "upper grain": 51.6}, "percent_that_must_reflect_for_want_of_a_channel_at_the_same_wavevector_of_this_cell": {"lower grain": 2.0, "upper grain": 4.0}, "change_in_the_resistance_on_every_other_k_point_percent": 0.0}, "PBEsol": {"specific_resistance_fOhm_m2": 0.657, "conductance_per_fOhm_m2": 0.7751, "perfect_crystal's_ballistic_conductance_per_fOhm_m2": {"lower grain": 1.56, "upper grain": 1.6}, "percent_of_channels_reflected": {"lower grain": 50.4, "upper grain": 51.5}, "percent_that_must_reflect_for_want_of_a_channel_at_the_same_wavevector_of_this_cell": {"lower grain": 2.0, "upper grain": 5.0}, "change_in_the_resistance_on_every_other_k_point_percent": -0.1}, "LAK": {"specific_resistance_fOhm_m2": 0.657, "conductance_per_fOhm_m2": 0.7781, "perfect_crystal's_ballistic_conductance_per_fOhm_m2": {"lower grain": 1.57, "upper grain": 1.61}, "percent_of_channels_reflected": {"lower grain": 50.6, "upper grain": 51.7}, "percent_that_must_reflect_for_want_of_a_channel_at_the_same_wavevector_of_this_cell": {"lower grain": 2.0, "upper grain": 4.0}, "change_in_the_resistance_on_every_other_k_point_percent": 0.3}}, "its_range_across_methods_as_percent_of_their_mean": 0.5, "resistivity_that_one_such_boundary_across_a_line_every_10_nm_would_add_uOhm_cm": {"r²SCAN": 6.54, "PBEsol": 6.57, "LAK": 6.57}, "the_clean_boundary": {"r²SCAN_energy_J_m2": 2.03, "specific_resistance_fOhm_m2": {"r²SCAN": 0.662, "PBEsol": 0.668, "LAK": 0.664}}, "added_resistance": {"fOhm_m2": {"r²SCAN": -0.008, "PBEsol": -0.01, "LAK": -0.007}, "as_percent_of_the_clean": {"r²SCAN": -1.2, "PBEsol": -1.5, "LAK": -1.0}, "agreement": "It's within our margin of 1.5% in some of the methods.", "fOhm_m2_on_every_other_k_point": {"r²SCAN": -0.006, "PBEsol": -0.008, "LAK": -0.004}}, "the_boundary": {"about": "In r²SCAN, against the perfect crystal with as many atoms. An atom is disturbed if its dozen or so nearest neighbours lie, as a root mean square, over 0.26 Å from their places on either side. Those counts, the distances and the holes are of the host's atoms alone. A guest's neighbours reach to 1.25 times its shortest bond to another element, allowing for the atoms' sizes.", "guests": [{"height_over_the_boundary's_plane_A": 0.0, "neighbours_A": [["Ru", 1.98], ["Ru", 2.0], ["Ru", 2.02], ["Ru", 2.02]], "Voronoi_volume_A3": 11.6, "Bader_charge_e": -0.98}], "the_guest_in_the_bulk": {"sort": "an added atom", "neighbours_A": [["Ru", 1.88], ["Ru", 1.91], ["Ru", 1.91], ["Ru", 1.91]], "Voronoi_volume_A3": 9.9, "Bader_charge_e": -0.98}, "farthest_that_a_host_atom_moved_A": 0.88, "with_the_guests": {"repeat's_area_A2": 118.5, "excess_volume_A3_per_A2": 0.34, "disturbed_atoms_per_nm2": 34.6, "thickness_of_their_layer_A": 6.4, "change_in_pairs_within_3.24_A_per_nm2": {"Ru–Ru": -17.7}, "shortest_distances_A": {"Ru–Ru": {"here": 2.42, "in_the_bulk": 2.64}}, "roomiest_hole's_distance_to_its_atoms_A": {"here": 2.13, "in_the_bulk": 1.89}}, "clean": {"repeat's_area_A2": 118.5, "excess_volume_A3_per_A2": 0.27, "disturbed_atoms_per_nm2": 32.1, "thickness_of_their_layer_A": 5.0, "change_in_pairs_within_3.24_A_per_nm2": {"Ru–Ru": -13.5}, "shortest_distances_A": {"Ru–Ru": {"here": 2.38, "in_the_bulk": 2.64}}, "roomiest_hole's_distance_to_its_atoms_A": {"here": 2.12, "in_the_bulk": 1.89}}}, "structure": {"repeat_in_the_plane_A": [[8.3278, 0.0, 0.0], [3.4715, 14.2352, 0.0]], "lower_crystal": {"fills_the_heights_below_A": 0.0, "vectors_A": [[-8.3278, 0.0, 0.0], [-3.4715, -14.2352, 0.0], [-2.1951, 1.5626, 0.2277]], "atoms_A": [["Ru", 7.104, 7.653, -0.095], ["Ru", 6.452, 6.411, 2.144]]}, "atoms_between_A": [["Ru", 4.686, 6.591, 0.106], ["Ru", 4.901, 9.231, 0.147], ["Ru", 2.497, 8.15, 0.323], ["Ru", 2.722, 10.79, 0.376], ["Ru", 8.657, 9.703, 0.539], ["Ru", 8.858, 12.338, 0.579], ["Ru", 6.451, 11.276, 0.782], ["Ru", 6.653, 13.899, 0.813], ["Ru", 4.24, 12.841, 1.026], ["Ru", 0.97, 1.233, 1.035], ["Ru", 6.901, 0.151, 1.245], ["Ru", 7.121, 2.788, 1.283], ["Ru", 4.719, 1.716, 1.455], ["Ru", 4.906, 4.343, 1.461], ["Ru", 2.492, 3.288, 1.682], ["Ru", 2.716, 5.93, 1.739], ["Ru", 8.641, 4.863, 1.927], ["Ru", 8.854, 7.51, 1.974], ["Ru", 6.449, 6.391, 2.094], ["Ru", 6.683, 9.029, 2.133], ["Ru", 4.265, 7.974, 2.375], ["Ru", 4.476, 10.62, 2.432], ["Ru", 10.391, 9.55, 2.656], ["Ru", 10.629, 12.189, 2.722], ["Ru", 8.227, 11.062, 2.793], ["Ru", 8.438, 13.741, 2.878], ["Ru", 6.014, 12.664, 3.055], ["Ru", 2.731, 1.056, 3.056], ["Ru", 0.345, -0.01, 3.347], ["Ru", 8.868, 2.631, 3.373], ["Ru", 6.656, 4.205, 3.498], ["Ru", 6.471, 1.554, 3.581], ["Ru", 4.26, 3.091, 3.665], ["Ru", 4.491, 5.717, 3.704], ["Ru", 2.07, 4.7, 3.977], ["Ru", 2.269, 7.342, 4.024], ["Ru", 8.182, 6.257, 4.199], ["Ru", 6.022, 7.724, 4.29], ["Ru", 6.233, 10.375, 4.339], ["Ru", 8.414, 8.887, 4.345], ["Ru", 3.804, 9.386, 4.656], ["Ru", 4.051, 11.999, 4.787], ["Ru", 7.821, 12.368, 4.925], ["Ru", 10.003, 10.942, 5.054], ["Ru", 10.211, 13.556, 5.061], ["Ru", 4.46, 0.87, 5.113], ["Ru", 2.276, 2.427, 5.249], ["Ru", 5.529, 14.029, 5.263], ["Ru", 8.369, 4.066, 5.554], ["Ru", 5.981, 3.123, 5.737], ["Ru", 3.868, 4.445, 5.873], ["Ru", 4.023, 7.113, 5.892], ["Ru", 8.196, 1.324, 5.924], ["Ru", 6.239, 5.692, 6.089], ["Ru", 9.809, 6.237, 6.251], ["Ru", 5.855, 8.966, 6.427], ["Ru", 10.277, 8.799, 6.468], ["Ru", 6.099, 11.622, 6.618], ["Ru", 3.689, 10.674, 7.03], ["O", 3.898, 0.743, 7.048], ["Ru", 7.944, 7.929, 7.077], ["Ru", 8.25, 13.169, 7.166], ["Ru", 4.173, 13.198, 7.288], ["Ru", 1.763, 3.935, 7.382], ["Ru", 5.768, 1.345, 7.413], ["Ru", 2.03, 1.236, 7.498], ["Ru", 8.501, 10.624, 7.609], ["Ru", 7.562, 3.179, 7.888], ["Ru", 3.603, 5.693, 7.94], ["Ru", 4.121, 8.314, 8.173], ["Ru", 8.142, 5.666, 8.219], ["Ru", 10.353, 12.375, 8.241], ["Ru", 3.857, 3.148, 8.498], ["Ru", 6.117, 10.006, 8.659], ["Ru", 7.852, 0.743, 8.704], ["Ru", 10.034, 7.408, 8.723], ["Ru", 5.808, 4.875, 8.955], ["Ru", 6.737, 12.499, 9.052], ["Ru", 10.673, 9.94, 9.125], ["Ru", 6.348, 7.445, 9.366], ["Ru", 1.381, 2.488, 9.46], ["Ru", 8.798, 14.154, 9.583], ["Ru", 4.335, 11.656, 9.616], ["Ru", 1.989, 4.997, 9.768], ["Ru", 8.31, 9.13, 9.839], ["Ru", 5.978, 2.428, 9.901], ["Ru", 5.077, 14.152, 10.096], ["Ru", 3.976, 6.675, 10.235], ["Ru", 8.935, 11.652, 10.299], ["Ru", 7.926, 4.121, 10.395], ["Ru", 4.592, 9.189, 10.6], ["Ru", 3.589, 1.61, 10.644], ["Ru", 8.544, 6.66, 10.761], ["Ru", 10.945, 13.345, 10.776], ["Ru", 4.21, 4.13, 10.999], ["Ru", 6.561, 10.879, 11.077], ["Ru", 2.189, 8.349, 11.272], ["Ru", 8.133, 1.637, 11.286], ["Ru", 6.153, 5.84, 11.479], ["Ru", 7.226, 13.392, 11.518], ["Ru", 2.84, 10.881, 11.665], ["Ru", 1.796, 3.359, 11.812], ["Ru", 6.783, 8.355, 11.883], ["Ru", 5.736, 0.837, 12.006], ["Ru", 4.808, 12.559, 12.183], ["Ru", 2.433, 5.88, 12.205], ["Ru", 8.75, 10.045, 12.38], ["Ru", 6.392, 3.364, 12.406], ["Ru", 1.995, 0.832, 12.614], ["Ru", 4.39, 7.564, 12.682], ["Ru", 9.422, 12.57, 12.824], ["Ru", 8.355, 5.06, 12.9], ["Ru", 5.04, 10.099, 13.075], ["Ru", 3.975, 2.538, 13.11], ["Ru", 8.986, 7.582, 13.288], ["Ru", 7.923, 0.034, 13.342], ["Ru", 4.626, 5.072, 13.522], ["Ru", 7.016, 11.774, 13.579], ["Ru", 8.573, 2.564, 13.779], ["Ru", 2.625, 9.267, 13.782], ["Ru", 4.201, 0.067, 14.008], ["Ru", 6.586, 6.764, 14.008], ["Ru", 3.282, 11.79, 14.198], ["Ru", 2.22, 4.263, 14.278], ["Ru", 7.235, 9.29, 14.421], ["Ru", 6.171, 1.758, 14.499], ["Ru", 2.861, 6.795, 14.676], ["Ru", 5.256, 13.482, 14.704], ["Ru", 6.818, 4.283, 14.906], ["Ru", 9.205, 10.981, 14.92], ["Ru", 2.445, 1.776, 15.135], ["Ru", 4.83, 8.479, 15.157], ["Ru", 9.86, 13.508, 15.348], ["Ru", 8.783, 5.972, 15.391], ["Ru", 5.482, 11.009, 15.578], ["Ru", 4.417, 3.468, 15.628]], "upper_crystal": {"fills_the_heights_above_A": 15.712, "vectors_A": [[-8.3278, 0.0, 0.0], [-3.4715, -14.2352, 0.0], [-4.3766, -2.5046, 0.2277]], "atoms_A": [["Ru", 10.965, 9.269, 13.796], ["Ru", 9.435, 8.499, 15.807]]}}, "run_times": ["relaxations of the guest in the boundary's holes, on the learned potential PET-MAD (272 atoms): 1,185 s on 32 vCPUs (AMD EPYC).", "r²SCAN relaxation of the boundary with its guest, in our DFT code (272 atoms): 22 s on one H200.", "r²SCAN single points of the grains' perfect crystals, in our DFT code, 2 runs (2 atoms): 7 to 12 s each on one H200.", "r²SCAN relaxation of the clean boundary, in our DFT code (270 atoms): 11 s on one H200.", "relaxations of the guest in the perfect crystal's holes, on the learned potential PET-MAD (145 atoms): 95 s on 16 vCPUs (Intel Xeon).", "r²SCAN relaxation of the guest in the perfect crystal, in our DFT code, 3 runs (144 to 145 atoms): 184 to 344 s each on 16 vCPUs (AMD EPYC).", "r²SCAN single point of the perfect supercell, in our DFT code (144 atoms): 56 s on 16 vCPUs (AMD EPYC).", "r²SCAN single point of the guest in the perfect crystal, in our DFT code (145 atoms): 90 s on one H200.", "r²SCAN single point of the perfect supercell, in our DFT code (144 atoms): 72 s on one H200.", "PBEsol relaxation of the bulk, in our DFT code (2 atoms): 8 s on 16 vCPUs (AMD EPYC).", "PBEsol single point of the guest in the perfect crystal, in our DFT code (145 atoms): 56 s on one H200.", "PBEsol single point of the perfect supercell, in our DFT code (144 atoms): 40 s on one H200.", "RPBE relaxation of the bulk, in our DFT code (2 atoms): 9 s on 16 vCPUs (AMD EPYC).", "RPBE single point of the guest in the perfect crystal, in our DFT code (145 atoms): 57 s on one H200.", "RPBE single point of the perfect supercell, in our DFT code (144 atoms): 44 s on one H200.", "r²SCAN single point of the bicrystal with its guests, in our DFT code (272 atoms): 169 s on one H200.", "PBEsol single point of the bicrystal with its guests, in our DFT code (272 atoms): 97 s on one H200.", "PBEsol single points of the grains' perfect crystals, in our DFT code (2 atoms): 11 s on one H200.", "RPBE single point of the bicrystal with its guests, in our DFT code (272 atoms): 95 s on one H200.", "RPBE single points of the grains' perfect crystals, in our DFT code (2 atoms): 26 s on one H200.", "r²SCAN single point of the bicrystal, in our DFT code (270 atoms): 165 s on one H200.", "PBEsol single point of the bicrystal, in our DFT code (270 atoms): 92 s on one H200.", "RPBE single point of the bicrystal, in our DFT code (270 atoms): 92 s on one H200.", "r²SCAN transmission in our DFT code, 2 runs (399 to 400 atoms): 454 to 465 s each on one H200.", "PBEsol transmission in our DFT code, 2 runs (399 to 400 atoms): 390 to 405 s each on one H200.", "LAK transmission in our DFT code, 2 runs (399 to 400 atoms): 505 to 567 s each on one H200.", "r²SCAN relaxation of the boundary with its guests taken out again, in our DFT code (270 atoms): 33 s on one H200."]}